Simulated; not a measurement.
{"formula": "BiRhTiO6", "space_group": "P312", "property": "optical response and colour of a metal", "method": {"name": "r²SCAN", "program": "dft", "known_error": "In our tests on 21 metals, its reflectance near 633 nm missed the measured one by 4 percentage points in the median, but by 19 to 28 in copper, TiN and AuAl₂, and in an earlier test by 38 in VN."}, "notes": ["The spectrum is that of independent particles, without local fields or spin–orbit coupling. The free electrons' damping isn't calculated, but taken as 0.1 eV. The transitions between bands are smeared by 0.1 eV, and their lifetimes, which would smooth peaks and dips, are left out.", "A reflectance is a flat surface's at normal incidence, and the colour is that of its mirror reflection in daylight. They and ε are means over polarisations. The film is free-standing and has that mean ε, and the sunlight is AM1.5G. The sphere is far smaller than the wavelength, and a value for a range is a mean over photon energy. The dip is the lowest clear local minimum from 390 to 750 nm, and its place is only rough.", "Correlation, which makes the electrons of a narrow d band heavier, is left out, so the real plasma energies are probably lower."], "caution": "Some of these results are doubtful; see the notes after them.", "structure": {"cell": {"a": 5.068, "c": 4.763}, "sites": [["Bi", "1a", 0, 0, 0], ["Rh", "1d", "1/3", "2/3", 0.5], ["Ti", "1f", "2/3", "1/3", 0.5], ["O", "6l", 0.3571, 0.0052, 0.73]], "relaxed_in": "r²SCAN", "starting_structure": "a calculated one from the Alexandria database"}, "values": {"unscreened_plasma_energy_of_free_electrons_eV": null, "polarisation_of_plasmon_and_onset": "none, as they are those of the mean ε", "lowest_plasmon_eV": null, "interband_onset_eV": null, "reflectance_percent": {"450 nm": 25, "550 nm": 20, "633 nm": 14, "650 nm": 12}, "permittivity_at_633_nm": {"ε1": 4.4, "ε2": 1.4}, "dip_in_reflectance": {"wavelength_nm": 720, "reflectance_percent": 5}, "interband_ε2": {"0.5 eV": 25, "0.75 eV": 29, "1 eV": 24, "1.25 eV": 9.5, "1.5 eV": 2.3, "2 eV": 1.5, "3 eV": 4.4, "5 eV": 6.9}, "colour_CIELAB": {"L*": 51, "a*": -5, "b*": -9, "C*": 10}, "sunlight_absorbed_by_an_opaque_piece_percent": 63, "daylight_through_a_10_nm_film_percent": 73, "width_of_hyperbolic_range_eV": 0.0, "absorption_of_a_small_sphere_in_water_um2_per_um3": {"400 to 700 nm": 8.6, "700 to 1350 nm": 18}, "mean_interband_ε2_from_800_to_2500_nm": 18}, "ground_state": {"method": "r²SCAN", "program": "dft", "energy_above_hull_meV_per_atom": 82, "magnetic_order": "none"}, "notes_on_the_results": {"notes": ["In this method it is a semimetal, whose few free carriers depend on how the Fermi level is smeared. Their plasma energy comes out about 1.2 eV (1.1 across c and 1.4 along c), which is too rough to count as a value, and the plasmon gets none either.", "Up to 8 eV, the mean ε₂ of the transitions between bands has local peaks of 29 at 0.8 eV, 4.6 at 2.8 eV and 7.4 at 4.6 eV. It is already over 1 at 0.3 eV, the lowest energy that is looked at, so no onset is given. But it falls under 1 higher up. Counting only energies below 5 eV, it stays there longest from 1.65 eV, and that stretch ends at 1.85 eV.", "Between 0.5 and 5 eV, a small sphere of it in water absorbs with its most prominent peak at 1.41 eV, where its cross-section for each volume is 63 μm² per μm³ and ε is −3.2 + 0.93i for the polarisation that absorbs most. The sphere's plasmon needs ε₁ near −3.5 and a small ε₂.", "From 0.82 eV to 0.95 eV, ε₁ is negative for one polarisation and positive for another, and that is the widest of several such stretches. But to count as hyperbolic it has to be larger in size than ε₂ in both, and no such range is 0.05 eV wide. Within that stretch it comes nearest at 0.88 eV, where ε is 4.3 + 28i across c and −4.8 + 31i along c."]}, "run_times": {"this_property": ["r²SCAN single point with independent-particle optics (9 atoms, 9×9×9 k-mesh, 86 bands, k·p interpolation between the k-points): 71 s on 4 vCPUs (AMD EPYC)."]}}